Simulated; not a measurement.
{"formula": "Ba3Rh2Sn3", "space_group": "Cmcm", "property": "relaxed structure and formation energy", "method": {"name": "r²SCAN", "program": "dft", "known_error": "On alloys and other crystals with few anions or none in our tests, it missed measured formation enthalpies by 0.05 eV per atom and volumes by 1.5% on average. Its competing phases and elements may have used any of our builds. Put on one zero, their energies agreed within 0.13 meV per atom in nine of ten, but about one magnetic run in fifty ended in another state."}, "notes": ["A learned potential took the relaxation's first steps, and DFT finished it. No distortion of lower symmetry was looked for, except any that an order of spins or orbitals brings, so the crystal may be unstable against one.", "The values with spin–orbit coupling rest on a further run, with no atom moved. All the others leave it out.", "The hull is built from a list of measured and predicted phases of these elements, in the same method. Most of those were relaxed by a learned potential and then loosely by DFT, which in a few left the potential's cell as it was.", "In our tests the cohesive energies of 22 transition metals missed by 0.4 eV per atom on average, and a compound carries its elements' errors in proportion.", "The states at the Fermi level are averaged over about 0.1 eV.", "A label such as Ba1 counts that element's sites, in the structure's order.", "The formation energy is relative to bcc Ba, fcc Rh and grey Sn.", "Our list of phases has no other structure of this formula, so none was compared.", "r²SCAN puts grey tin, the reference for Sn, about 0.1 eV per atom too far below white tin, the metal (against the real difference in Mehl et al., arXiv:2010.07168). So a metal's formation energy can be about 0.1 eV too high for each Sn atom, as our fit to measured intermetallics also finds, with a wide scatter. That changes its energy above the hull only where elemental Sn is a competing phase."], "structure": {"cell": {"a": 4.639, "b": 12.428, "c": 16.766}, "sites": [["Ba", "4c", 0, 0.1474, 0.25], ["Ba", "8f", 0, 0.4461, 0.1053], ["Rh", "8f", 0, 0.2645, 0.6079], ["Sn", "4c", 0, 0.8469, 0.25], ["Sn", "8f", 0, 0.1746, 0.0388]], "relaxed_in": "r²SCAN", "before_relaxation": {"source": "a calculated one from the Alexandria database", "space_group": "Cmcm", "cell": {"a": 4.68, "b": 12.389, "c": 16.875}, "sites": [["Ba", "4c", 0, 0.1462, 0.25], ["Ba", "8f", 0, 0.4453, 0.1066], ["Rh", "8f", 0, 0.267, 0.6081], ["Sn", "4c", 0, 0.8461, 0.25], ["Sn", "8f", 0, 0.1717, 0.0378]]}}, "values": {"formation_energy_eV_per_atom": -0.64, "energy_above_hull_meV_per_atom": 78, "cohesive_energy_eV_per_atom": 3.99, "band_gap_eV": 0.0, "states_at_fermi_level_per_eV_per_atom": 0.67, "unenhanced_sommerfeld_coefficient_mJ_per_K2_per_mol_of_atoms": 1.58, "density_g_per_cm3": 6.69, "volume_Å3_per_atom": 30.2, "magnetic_order": "none", "formation_energy_with_spin_orbit_eV_per_atom": -0.64, "band_gap_with_spin_orbit_eV": 0.0, "states_at_fermi_level_with_spin_orbit_per_eV_per_atom": 0.68, "dimensions_of_bonding": 3, "is_polar": false, "nearest_neighbours_Å": {"Rh–Sn": 2.7, "Ba–Sn": 3.4, "Ba–Rh": 3.5}, "neighbours": {"Ba1": "5 Sn (2 at 3.40, 2 at 3.56 and 1 at 3.73 Å), 4 Rh at 3.50 Å and 4 Ba at 4.19 Å", "Ba2": "3 Rh (2 at 3.50 and 1 at 3.60 Å), 7 Sn at 3.55 to 3.83 Å and 3 Ba (1 at 3.78 and 2 at 4.19 Å)", "Rh": "4 Sn (3 at 2.70 and 1 at 2.76 Å) and 5 Ba (4 at 3.50 and 1 at 3.60 Å)", "Sn1": "2 Rh at 2.76 Å (120° apart) and 7 Ba (2 at 3.40, 4 at 3.58 and 1 at 3.73 Å)", "Sn2": "3 Rh at 2.70 Å, 2 Sn at 3.25 Å and 6 Ba at 3.55 to 3.83 Å"}, "lowest_mixture_of_other_formulas": [{"formula": "BaRhSn", "space_group": "P2_1/c", "share_of_atoms": 0.75, "formation_energy_eV_per_atom": -0.675, "structure_is_from": "OQMD"}, {"formula": "BaSn", "space_group": "Cmcm", "share_of_atoms": 0.25, "formation_energy_eV_per_atom": -0.846, "structure_is_from": "the Materials Project"}], "energy_above_that_mixture_meV_per_atom": 78}, "notes_on_the_results": {"notes": ["No lower state came from starting with parallel or opposed spins."]}, "run_times": {"relaxation_and_ground_state": ["The learned potential PET-MAD, first guess at the structure, which DFT may not use (16 atoms): 11 s on 4 vCPUs (Intel Xeon).", "r²SCAN single point, 2 runs (16 atoms): 20 s (24 k-points, spin-polarised) and 31 s (96 k-points, light settings) on 4 vCPUs.", "r²SCAN single point, 8 runs: from 21 s (16 atoms, 96 k-points, spin-polarised, light settings) to 38 s (32 atoms, 48 k-points, spin-polarised, light settings) on 16 vCPUs (Intel Xeon), summing to 4.2 min.", "r²SCAN relaxation (16 atoms, 96 k-points, 5 steps): 25 s on 16 vCPUs (Intel Xeon).", "r²SCAN single point with band energies (16 atoms, 120 k-points, bands at 112 k-points): 44 s on 16 vCPUs (Intel Xeon).", "r²SCAN single point with density of states (16 atoms, 54 k-points, 432-point k-mesh for the density of states): 21 s on 16 vCPUs (Intel Xeon).", "r²SCAN+SOC single point with density of states (16 atoms, 54 k-points, 432-point k-mesh for the density of states): 61 s on 16 vCPUs (Intel Xeon).", "Together these used 1.9 vCPU-hours."]}}